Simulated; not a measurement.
{"formula": "CuHg2AlS4", "space_group": "I-4", "property": "quasiparticle band gap", "method": {"name": "G₀W₀ from r²SCAN with the DFT code's correction for the incomplete basis, without phonons or spin–orbit coupling, but for the values that name the coupling", "program": "The DFT code, with the basis correction from", "known_error": "In our tests on 40 compounds of Cu, G₀W₀ from r²SCAN with the basis correction and the self-energy's diagonal alone missed 26 measured band gaps by 0.3 eV on average (by 14% in the median) and by 0.8 at worst, and was too wide in 6 and too narrow in 20. It lay from 0.19 eV below to 0.78 eV above the 14 measured optical gaps, which excitons can lower, and differed from them by 7% in the median. Spin–orbit coupling was included in those tests."}, "notes": ["For the gap with spin–orbit coupling, each band edge is moved as the coupling moves it in r²SCAN."], "structure": {"cell": {"a": 5.648, "c": 10.938}, "sites": [["Cu", "2a", 0, 0, 0], ["Hg", "2b", 0, 0, 0.5], ["Hg", "2c", 0, 0.5, 0.25], ["Al", "2d", 0, 0.5, 0.75], ["S", "8g", 0.2057, 0.2531, 0.8745]], "relaxed_in": "r²SCAN", "starting_structure": "a calculated one from the Alexandria database"}, "values": {"band_gap_eV": 1.2, "gap_type": "direct", "valence_top_at": "Γ", "conduction_bottom_at": "Γ", "least_direct_gap_eV": 1.2, "numerical_error_eV": 0.25, "quasiparticle_weight_at_valence_top": 0.68, "quasiparticle_weight_at_conduction_bottom": 0.76, "gap_between_the_same_states_in_r²SCAN_eV": 0.5, "gap_between_the_same_states_with_bare_exchange_eV": 9.0, "band_gap_with_spin_orbit_eV": 1.17, "least_direct_gap_with_spin_orbit_eV": 1.17}, "ground_state": {"method": "r²SCAN", "program": "dft", "energy_above_hull_meV_per_atom": 16, "band_gap_eV": 0.5, "band_gap_with_spin_orbit_eV": 0.47, "magnetic_order": "none"}, "notes_on_the_results": {"notes": ["On 147 k-points, with the screening and the empty bands cut off at 100 eV, G₀W₀'s gap is an unconverged 0.79 eV between the final edge states. Extrapolating the mesh, from 75 and 147 points, changes that by +0.05 eV. The DFT code's own correction for the incomplete basis, taken from two further runs on that finer mesh, one without it and one with it and with the program's own choice of bands and screening cutoff, changes it by +0.36 eV. The numerical error is about ±0.25 eV, mostly from the basis. The basis's share of that error isn't measured for this crystal, but is taken as 40% of the correction, and at least 0.25 eV.", "The compact d levels of Cu converge very slowly with the basis in GW, so where they form a band edge, the gap rests on the DFT code's correction for that basis, and may be off by a few tenths of an eV.", "As is usual, this G₀W₀ takes only the self-energy's diagonal, and linearises the quasiparticle equation. The weights Z are from the runs without the basis correction.", "The DFT code gives the quasiparticle levels and their correction for the basis, and our own scripts extrapolate them in k-points and interpolate them onto a denser mesh of k-points."]}, "run_times": {"this_property": ["G₀W₀@r²SCAN quasiparticle energies with their ground state (8 atoms, 32 k-points, 439 bands, 100 eV screening cutoff): 25 s on 4 vCPUs (AMD EPYC).", "G₀W₀@r²SCAN quasiparticle energies with their ground state (8 atoms, 75 k-points, 439 bands, 100 eV screening cutoff): 24 s on 16 vCPUs (AMD EPYC).", "G₀W₀@r²SCAN quasiparticle energies with their ground state (8 atoms, 147 k-points, 439 bands, 100 eV screening cutoff): 36 s on 60 vCPUs (Intel Xeon).", "r²SCAN single point with band energies (8 atoms, 128 k-points, bands at 31 k-points): 13 s on 4 vCPUs (AMD EPYC).", "G₀W₀@r²SCAN quasiparticle energies without the basis correction, with their ground state (8 atoms, 147 k-points, 439 bands, 100 eV screening cutoff): 2.6 min on 4 vCPUs (Intel Xeon).", "G₀W₀@r²SCAN quasiparticle energies with the basis correction, with their ground state (8 atoms, 147 k-points, 269 bands, 100 eV screening cutoff): 2.8 min on 4 vCPUs (Intel Xeon).", "r²SCAN+SOC single point with band energies (8 atoms, 5×5×5 k-mesh, with a search for the band edges over many further k-points): 3 s on one H100 GPU.", "Together these used 67 vCPU-minutes and 3 s of an H100."]}}